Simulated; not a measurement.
{"material": "amorphous SiO₂/largely crystalline HfO₂ with an oxide layer of 75% Sr and 25% Y", "family": "dipole layers between amorphous silica and largely crystalline hafnia", "design": {"dopant": "Y", "codopant": "Sr", "share": 75}, "added_cations_1e14_per_cm2": {"Sr": 5.44, "Y": 1.81}, "method": "Learned potentials made this structure. NEP89 quenched the two films, and PET-MAD relaxed them, and then, with every mass set to 25 u, melted the middle of the stack at 5000 K, held it at 3200 K for 4.5 ps, cooled it to 1400 K in 9 ps and then to 100 K, and relaxed it. r²SCAN at 500 eV (PAW, Γ point, dipole correction) then relaxed it for up to 12 steps, towards 0.12 eV/Å. Atoms tagged 0 stayed where the potentials put them, and those tagged 2 moved as one body. The undoped stacks' and crystalline oxides' values were calculated beforehand in the DFT code, with the same PAW files. A threshold shift is the vacuum step of a blank, which is the same stack with a layer of HfO₂, less this stack's.", "check_against_measurements": "This method missed its check: for six elements, differences between mean shifts were 0.32 V off, where 0.25 was allowed and predicting no change gives 0.44. That supports a large change's direction, and not its size. The other quantities are unchecked. Measured with Sr alone, in other stacks: the most negative of five caps of unknown dose (Kirsch et al., Applied Physics Letters, 2008), whose shifts were 0.25 to 0.6 V in size (Sivasubramani et al., VLSI Symposium 2007). Measured with Y alone, in other stacks: −0.14 V for 0.1 nm of its oxide, and −0.22 V for 0.7 nm (Zheng et al., IEEE Transactions on Electron Devices, 2022).", "limits": "There is no silicon channel, gate metal or fixed charge, and the layer was put at the interface by hand. The potentials have no explicit long-range electrostatics. PET-MAD's energies favour large dipoles more than r²SCAN's do, so it probably exaggerates differences between layers. The slab's free faces can set its gap. The melt's height is fixed by an assumed volume for each oxide, which the added thickness mostly repeats.", "note": "This is one small glass. Its step scatters from glass to glass by 0.6 to 1.2 V, depending on the layer, so only the mean of many is a prediction. A state's shares are as the DFT code divides it among the atoms, and another division would give other shares.", "zero_of_the_shifts": "The blank only adds HfO₂ to HfO₂, which should shift nothing, yet its vacuum step lies 0.26 ± 0.05 V from that of the stack with no layer, for an unknown cause. So the zero of these shifts is unsure by about that much, and those from the blank were mostly more negative than the measured ones.", "threshold_shift_of_all_cells_V": {"mean": -1.021, "standard_error": 0.069, "cells": 126, "mean_from_the_stack_with_no_layer": -0.76}, "r2SCAN": {"vacuum_step_hafnia_less_silica_eV": -0.213, "slab_gap_eV": 3.353, "highest_filled_state_shares": {"O": 0.93, "Si": 0.0, "Hf": 0.05, "Sr": 0.02, "Y": 0.0}, "lowest_empty_state_shares": {"O": 0.67, "Si": 0.29, "Hf": 0.0, "Sr": 0.03, "Y": 0.0}, "threshold_shift_V": -1.79, "largest_force_left_eV_per_angstrom": 0.352, "dopants": {"Sr": {"effective_coordination_number": 5.77, "oxygen_bond_angstrom": 2.574, "share_of_its_oxygens_on_Si": 0.57, "share_of_its_oxygens_on_Hf": 0.5}, "Y": {"effective_coordination_number": 5.73, "oxygen_bond_angstrom": 2.282, "share_of_its_oxygens_on_Si": 0.08, "share_of_its_oxygens_on_Hf": 0.92}}, "Si_O_Si_bridges": 43, "oxygens_on_one_Si": 10, "O_O_bonds": 0}, "structure_from_the_learned_potentials": {"cell_angstrom": [10.5, 10.5, 30.0], "elements": "O O Si O Si Si Si O O O O Si O O O O O O O Si O Si O Si O Si Si O O Si O Si O O O O O Si O O Si O Si Si O O Si O O O O Si Si O O O Si O Si O O O O O O O O Si O Si Si O Hf O O Hf O Hf O O Hf O Hf O O O O O Hf Hf O O Hf O O O O Hf O O Hf O O O O O O O Hf Hf O O O O Hf O Hf O Hf Hf O O Hf Hf Hf O O Hf O O Hf O Hf O O O O Hf O Hf O O O O O Sr O O Sr Y O Sr O O O O Sr O Y Sr Sr", "tags": "01110001101101101001010101101101101111000100010111111011000110001001110122111111122221211221121121211211112212212122222112221121222221112211212111111111111111111", "positions_angstrom": [[1.367, 3.552, 9.321], [0.945, 4.752, 11.637], [6.778, 4.966, 9.848], [0.393, 3.099, 18.338], [2.68, 0.043, 7.526], [1.785, 3.06, 7.825], [7.221, 2.867, 6.21], [6.444, 2.443, 13.333], [7.003, 0.811, 11.468], [1.906, 1.447, 7.758], [7.291, 8.727, 11.774], [3.814, 8.109, 12.568], [5.672, 4.278, 8.913], [0.311, 8.724, 14.941], [5.094, 8.74, 13.303], [3.459, 10.0, 8.872], [5.633, 1.898, 19.56], [0.466, 3.497, 6.899], [2.461, 7.602, 8.851], [10.048, 2.428, 14.096], [6.526, 1.433, 5.808], [0.856, 8.035, 13.637], [8.234, 2.994, 7.562], [7.696, 10.013, 10.816], [9.153, 5.465, 6.832], [6.717, 8.843, 13.388], [3.278, 5.751, 16.832], [6.089, 9.77, 7.042], [8.884, 1.735, 13.206], [7.388, 1.182, 13.016], [8.081, 5.749, 9.15], [0.233, 9.696, 11.137], [2.414, 2.534, 11.523], [5.876, 3.805, 6.422], [6.531, 9.423, 18.854], [9.256, 10.315, 11.035], [5.822, 6.0, 10.718], [2.023, 3.886, 10.762], [10.291, 7.312, 8.145], [7.688, 7.738, 7.62], [4.943, 3.433, 7.733], [1.378, 0.171, 11.616], [8.811, 6.591, 7.953], [9.366, 3.856, 6.68], [3.839, 0.305, 6.378], [3.731, 8.549, 11.011], [5.399, 0.698, 6.775], [3.331, 4.848, 10.54], [0.494, 6.422, 13.597], [7.483, 7.711, 14.183], [3.336, 0.835, 13.387], [1.001, 4.873, 13.279], [6.624, 3.86, 12.534], [5.242, 8.067, 8.832], [7.299, 3.924, 10.997], [10.154, 4.064, 13.821], [3.756, 8.474, 9.404], [8.5, 3.417, 5.29], [6.584, 8.789, 8.21], [5.025, 4.172, 12.412], [2.275, 4.422, 14.045], [1.533, 9.385, 7.229], [3.312, 3.668, 7.523], [7.314, 9.8, 9.259], [1.941, 6.56, 16.604], [0.505, 9.265, 9.622], [5.182, 1.82, 7.965], [2.089, 1.293, 12.564], [0.924, 1.802, 13.588], [4.491, 5.401, 11.516], [1.046, 8.33, 8.408], [0.121, 8.437, 12.187], [8.4, 9.695, 23.176], [4.902, 0.63, 24.703], [4.144, 1.671, 17.45], [10.301, 3.447, 20.323], [1.432, 4.414, 21.104], [6.714, 8.498, 20.598], [8.466, 4.348, 21.068], [4.862, 4.233, 21.108], [3.19, 8.754, 20.218], [10.147, 5.563, 22.894], [1.395, 4.444, 23.18], [3.15, 0.307, 22.891], [3.148, 5.554, 22.885], [7.523, 6.967, 17.549], [10.15, 0.312, 22.883], [1.212, 9.365, 21.055], [1.929, 1.628, 18.226], [6.65, 7.03, 24.276], [1.398, 0.629, 24.704], [5.193, 9.537, 16.537], [4.761, 3.533, 17.958], [1.395, 3.071, 24.654], [4.6, 6.403, 16.151], [9.785, 2.324, 15.668], [4.894, 3.072, 24.658], [5.79, 0.434, 17.724], [3.147, 3.028, 22.698], [5.76, 3.552, 16.344], [8.163, 5.658, 18.854], [8.397, 5.883, 24.71], [8.178, 7.116, 20.396], [2.05, 6.917, 20.41], [6.478, 4.489, 19.036], [10.11, 0.548, 18.228], [10.148, 8.286, 22.697], [6.648, 8.284, 22.693], [6.83, 3.208, 20.519], [10.149, 7.033, 24.282], [4.899, 5.881, 24.699], [4.815, 9.875, 21.108], [10.15, 3.036, 22.696], [7.549, 0.964, 17.038], [3.15, 7.028, 24.273], [3.149, 8.28, 22.689], [10.15, 1.779, 24.278], [6.65, 0.311, 22.886], [6.65, 1.777, 24.281], [10.49, 7.294, 20.536], [8.679, 4.311, 17.377], [8.4, 0.629, 24.704], [1.399, 9.694, 23.175], [3.149, 1.777, 24.282], [10.146, 10.44, 20.15], [3.338, 8.509, 18.327], [8.398, 8.324, 24.649], [3.178, 5.143, 20.323], [4.898, 8.322, 24.647], [8.401, 3.071, 24.651], [4.898, 4.44, 23.179], [6.65, 5.559, 22.888], [8.399, 4.446, 23.181], [3.071, 3.216, 19.413], [8.5, 2.332, 19.62], [8.406, 9.834, 21.058], [1.401, 8.323, 24.648], [4.9, 9.694, 23.175], [5.032, 7.441, 20.18], [9.015, 2.232, 17.552], [1.401, 5.882, 24.705], [3.077, 4.116, 16.697], [6.644, 3.032, 22.7], [2.785, 0.293, 19.517], [10.171, 8.564, 19.143], [6.873, 5.516, 15.602], [7.426, 4.912, 13.381], [10.151, 5.594, 19.449], [2.708, 9.276, 15.999], [3.772, 1.605, 20.849], [7.118, 10.352, 13.895], [3.92, 2.729, 14.77], [3.953, 6.506, 12.529], [3.872, 5.599, 18.452], [2.464, 8.363, 13.446], [0.674, 1.648, 20.505], [0.514, 4.672, 16.421], [1.799, 0.888, 16.528], [5.287, 7.718, 17.832], [8.711, 6.572, 12.347], [9.128, 9.143, 16.819]]}, "structure_after_r2SCAN": {"cell_angstrom": [10.5, 10.5, 30.0], "elements": "O O Si O Si Si Si O O O O Si O O O O O O O Si O Si O Si O Si Si O O Si O Si O O O O O Si O O Si O Si Si O O Si O O O O Si Si O O O Si O Si O O O O O O O O Si O Si Si O Hf O O Hf O Hf O O Hf O Hf O O O O O Hf Hf O O Hf O O O O Hf O O Hf O O O O O O O Hf Hf O O O O Hf O Hf O Hf Hf O O Hf Hf Hf O O Hf O O Hf O Hf O O O O Hf O Hf O O O O O Sr O O Sr Y O Sr O O O O Sr O Y Sr Sr", "tags": "01110001101101101001010101101101101111000100010111111011000110001001110122111111122221211221121121211211112212212122222112221121222221112211212111111111111111111", "positions_angstrom": [[1.367, 3.552, 9.321], [1.188, 5.123, 11.495], [6.777, 4.971, 9.856], [0.77, 3.88, 18.128], [2.68, 0.043, 7.526], [1.785, 3.06, 7.825], [7.221, 2.867, 6.21], [6.296, 2.472, 13.317], [7.016, 0.908, 11.452], [1.906, 1.447, 7.758], [7.315, 8.808, 11.71], [3.841, 8.153, 12.542], [5.672, 4.278, 8.913], [0.408, 9.028, 14.893], [5.143, 8.744, 13.279], [3.459, 10.0, 8.872], [5.938, 2.719, 19.383], [0.466, 3.497, 6.899], [2.461, 7.602, 8.851], [10.005, 2.813, 13.901], [6.526, 1.433, 5.808], [0.88, 8.252, 13.615], [8.234, 2.994, 7.562], [7.715, 10.113, 10.792], [9.153, 5.465, 6.832], [6.773, 8.888, 13.316], [3.762, 6.493, 16.635], [6.089, 9.77, 7.042], [8.761, 1.944, 13.333], [7.339, 1.276, 13.023], [8.081, 5.749, 9.15], [0.243, 9.847, 11.09], [2.47, 2.757, 11.561], [5.876, 3.805, 6.422], [6.887, 10.352, 18.578], [9.272, 10.474, 10.948], [5.858, 6.061, 10.69], [2.105, 4.044, 10.684], [10.291, 7.312, 8.145], [7.688, 7.738, 7.62], [4.943, 3.433, 7.733], [1.391, 0.382, 11.452], [8.811, 6.591, 7.953], [9.366, 3.856, 6.68], [3.839, 0.305, 6.378], [3.775, 8.616, 10.994], [5.399, 0.698, 6.775], [3.445, 4.918, 10.337], [0.468, 6.63, 13.596], [7.593, 7.759, 14.049], [3.18, 0.942, 13.427], [0.956, 5.105, 13.117], [6.529, 3.913, 12.576], [5.242, 8.067, 8.832], [7.272, 3.971, 11.05], [10.019, 4.306, 13.196], [3.756, 8.474, 9.404], [8.5, 3.417, 5.29], [6.584, 8.789, 8.21], [4.948, 4.229, 12.347], [2.03, 4.564, 14.101], [1.533, 9.385, 7.229], [3.312, 3.668, 7.523], [7.314, 9.8, 9.259], [2.429, 7.252, 16.273], [0.505, 9.265, 9.622], [5.182, 1.82, 7.965], [2.021, 1.47, 12.505], [0.773, 1.986, 13.396], [4.501, 5.471, 11.433], [1.046, 8.33, 8.408], [0.13, 8.637, 12.181], [8.746, 10.512, 22.962], [5.248, 1.448, 24.489], [4.272, 2.411, 17.399], [10.641, 4.257, 20.109], [1.744, 5.234, 20.9], [7.049, 9.425, 20.343], [8.795, 5.178, 20.828], [5.215, 5.073, 20.886], [3.55, 9.519, 19.939], [10.494, 6.38, 22.68], [1.742, 5.261, 22.966], [3.496, 1.124, 22.677], [3.494, 6.371, 22.671], [7.861, 7.754, 17.375], [10.496, 1.129, 22.669], [1.546, 10.143, 20.872], [2.208, 2.304, 18.018], [6.996, 7.847, 24.062], [1.744, 1.446, 24.49], [5.471, 10.544, 16.264], [5.041, 4.226, 17.899], [1.742, 3.888, 24.44], [5.131, 7.118, 16.052], [10.002, 3.129, 15.458], [5.241, 3.89, 24.444], [6.187, 1.437, 17.399], [3.494, 3.846, 22.484], [6.378, 3.568, 16.597], [8.492, 6.494, 18.732], [8.743, 6.7, 24.496], [8.5, 7.992, 20.194], [2.406, 7.729, 20.202], [6.807, 5.292, 18.823], [10.601, 1.376, 18.068], [10.495, 9.103, 22.483], [6.995, 9.101, 22.479], [7.161, 4.019, 20.316], [10.496, 7.85, 24.068], [5.245, 6.698, 24.485], [5.167, 10.7, 20.891], [10.496, 3.853, 22.482], [8.106, 1.554, 16.848], [3.496, 7.845, 24.059], [3.495, 9.097, 22.475], [10.497, 2.596, 24.064], [6.997, 1.128, 22.672], [6.996, 2.594, 24.067], [10.834, 8.127, 20.37], [9.043, 5.089, 17.26], [8.746, 1.446, 24.49], [1.745, 10.511, 22.961], [3.496, 2.594, 24.068], [10.525, 11.268, 20.009], [3.652, 9.28, 18.038], [8.745, 9.142, 24.435], [3.484, 5.931, 20.155], [5.244, 9.139, 24.433], [8.747, 3.888, 24.437], [5.245, 5.257, 22.965], [6.996, 6.376, 22.674], [8.746, 5.263, 22.967], [3.378, 3.974, 19.247], [8.85, 3.095, 19.445], [8.754, 10.688, 20.849], [1.748, 9.14, 24.434], [5.247, 10.511, 22.961], [5.407, 8.348, 19.845], [9.358, 2.987, 17.39], [1.747, 6.699, 24.491], [3.702, 4.866, 16.376], [6.99, 3.849, 22.486], [3.046, 1.019, 19.362], [10.513, 9.396, 18.978], [7.214, 5.845, 15.669], [7.277, 4.982, 13.441], [10.497, 6.438, 19.261], [2.895, 9.904, 15.69], [4.066, 2.348, 20.656], [7.151, 10.395, 13.829], [3.788, 2.888, 14.837], [3.892, 6.54, 12.448], [4.139, 6.322, 18.285], [2.492, 8.492, 13.362], [1.04, 2.479, 20.343], [0.882, 5.453, 16.27], [2.132, 1.655, 16.235], [5.692, 8.702, 17.518], [8.669, 6.518, 12.29], [9.378, 9.857, 16.786]]}, "run_times": ["melt and quench of 2 cells with the learned potential PET-MAD, 64 runs (161 atoms): 2,506 to 7,075 s each on 4 vCPUs (AMD EPYC, Intel Xeon).", "r²SCAN relaxation, 128 runs (161 atoms): 135 to 1,122 s each on 16 vCPUs (AMD EPYC, Intel Xeon).", "HSE06 single point, 4 runs (161 atoms): 545 to 1,214 s each on 16 vCPUs (AMD EPYC, Intel Xeon)."]}